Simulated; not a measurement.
{"formula": "AcIrAsO", "space_group": "P4/nmm", "property": "relaxed structure and formation energy", "method": {"name": "r²SCAN", "program": "our DFT code", "known_error": "On compounds other than oxides and halides in our tests, it missed measured formation enthalpies by 0.06 eV per atom and volumes by 1.6% on average."}, "notes": ["A learned potential took the relaxation's first steps, and DFT finished it. No distortion of lower symmetry was looked for, except any that an order of spins or orbitals brings, so the crystal may be unstable against one.", "The values with spin–orbit coupling rest on a further run, with no atom moved. All the others leave it out. In our tests on six compounds, our DFT code and VASP differed by 0.01 eV per atom on average in the coupling's effect on the formation energy.", "The hull is built from a list of measured and predicted phases of these elements, in the same method. Most of those were relaxed by a learned potential and then loosely by DFT, which in a few left the potential's cell as it was.", "In our tests the cohesive energies of 22 transition metals missed by 0.4 eV per atom on average, and a compound carries its elements' errors in proportion.", "The states at the Fermi level are averaged over about 0.1 eV.", "The formation energy is relative to fcc Ac, fcc Ir, black As (not its usual form) and O₂ molecules.", "Our list of phases has no other structure of this formula, so none was compared.", "Actinium has no stable isotope, so this crystal is radioactive."], "structure": {"origin_choice": 2, "cell": {"a": 4.141, "c": 9.047}, "sites": [["Ac", "2c", 0.25, 0.25, 0.3546], ["Ir", "2a", 0.75, 0.25, 0], ["As", "2c", 0.25, 0.25, 0.85], ["O", "2b", 0.75, 0.25, 0.5]], "relaxed_in": "r²SCAN", "before_relaxation": {"source": "a calculated one from the Alexandria database", "space_group": "P4/nmm", "origin_choice": 2, "cell": {"a": 4.179, "c": 8.991}, "sites": [["Ac", "2c", 0.25, 0.25, 0.3548], ["Ir", "2a", 0.75, 0.25, 0], ["As", "2c", 0.25, 0.25, 0.8475], ["O", "2b", 0.75, 0.25, 0.5]]}}, "values": {"formation_energy_eV_per_atom": -2.008, "energy_above_hull_meV_per_atom": 0, "cohesive_energy_eV_per_atom": 6.1, "band_gap_eV": 0.0, "states_at_fermi_level_per_eV_per_atom": 0.3, "unenhanced_sommerfeld_coefficient_mJ_per_K2_per_mol_of_atoms": 0.7, "density_g_per_cm3": 10.92, "volume_Å3_per_atom": 19.39, "magnetic_order": "none", "formation_energy_with_spin_orbit_eV_per_atom": -1.997, "band_gap_with_spin_orbit_eV": 0.0, "states_at_fermi_level_with_spin_orbit_per_eV_per_atom": 0.34, "dimensions_of_bonding": 3, "is_polar": false, "nearest_neighbours_Å": {"Ac–O": 2.45, "Ir–As": 2.48}, "neighbours": {"Ac": "4 O at 2.45 Å and 4 As at 3.46 Å [AcO₄As₄ square antiprism]", "Ir": "4 As at 2.48 Å and 4 Ir at 2.93 Å [IrAs₄ tetrahedron, angles 107 to 114°]", "As": "4 Ir at 2.48 Å and 4 Ac at 3.46 Å", "O": "4 Ac at 2.45 Å"}, "shortest_distances_of_other_pairs_Å": {"Ac–Ir": 3.82, "Ac–Ac": 3.94}, "lowest_mixture_of_other_formulas": [{"formula": "Ac2O3", "space_group": "P-3m1", "share_of_atoms": 0.417, "formation_energy_eV_per_atom": -3.6, "structure_is_from": "the Materials Project"}, {"formula": "IrAs2", "space_group": "P2_1/c", "share_of_atoms": 0.25, "formation_energy_eV_per_atom": -0.555, "structure_is_from": "the Materials Project"}, {"formula": "AcAs", "space_group": "Fm-3m", "share_of_atoms": 0.167, "formation_energy_eV_per_atom": -1.782, "structure_is_by_analogy": true}, {"formula": "Ir", "share_of_atoms": 0.167}], "energy_above_that_mixture_meV_per_atom": -73}, "notes_on_the_results": {"notes": ["Through its 4 As and 4 O, Ac shares faces with 4 Ac, edges with 4 Ac and 4 Ir, and corners with 4 Ac and 8 Ir. Through its 4 As, Ir shares edges with 4 Ac and 4 Ir, and corners with 8 Ac and 4 Ir (Ir–As–Ir 114°).", "The relaxed crystal is itself among the listed phases, one from OQMD.", "No lower state came from starting with parallel spins."]}, "run_times": {"relaxation_and_ground_state": ["The learned potential PET-MAD, first guess at the structure, which DFT may not use (8 atoms): 17 s on 4 vCPUs (AMD EPYC).", "Our DFT code, r²SCAN single point, 5 runs (8 atoms): from 15 s (196 k-points, light settings) to 54 s (196 k-points, spin-polarised, light settings) on 4 vCPUs (Intel Xeon), summing to 2.9 min.", "Our DFT code, r²SCAN relaxation (8 atoms, 256 k-points, 8 steps): 2.7 min on 4 vCPUs (Intel Xeon).", "Our DFT code, r²SCAN single point with band energies (8 atoms, 294 k-points, bands at 144 k-points): 62 s on 4 vCPUs (Intel Xeon).", "Our DFT code, r²SCAN single point with density of states (8 atoms, 128 k-points, 1,024-point k-mesh for the density of states): 35 s on 4 vCPUs (Intel Xeon).", "Our DFT code, r²SCAN+SOC single point with density of states (8 atoms, 128 k-points, 1,024-point k-mesh for the density of states): 1.7 min on 16 vCPUs (Intel Xeon).", "Together these used 57 vCPU-minutes."]}}